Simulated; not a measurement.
{"formula": "Si3P4", "space_group": "P-43m", "property": "point defect", "of": {"defect": "interstitial P"}, "method": {"name": "HSE06 supercell at one k-point, with the atoms held where r²SCAN left them after a search in PBEsol, and corrected for its size", "program": "VASP 6.6.1, with our DFT code for the band gap and the permittivities, and pydefect 0.10.1 for the correction"}, "notes": ["Each charge's spin was chosen at a k-point that splits degenerate levels, and in PBEsol unless another came close there, so a higher one may be the true one. Only the nearest neighbours are listed, so longer bonds may be left out."], "caution": "Some of these results are doubtful; see the notes after them.", "values": {"host_band_gap_eV": 1.02, "stable_charges": [3, 2, 1, 0], "further_charges_may_be_stable": true, "transition_levels": [{"charges": "+3/+2", "above_valence_band_eV": null, "below_conduction_band_eV": null}, {"charges": "+2/+1", "above_valence_band_eV": null, "below_conduction_band_eV": null}, {"charges": "+1/0", "above_valence_band_eV": null, "below_conduction_band_eV": null}]}, "structure": {"cell": {"a": 5.083}, "sites": [["Si", "3c", 0, 0.5, 0.5], ["P", "4e", 0.2274, 0.2274, 0.2274]], "relaxed_in": "r²SCAN", "starting_structure": "a calculated one from the Alexandria database"}, "ground_state": {"method": "r²SCAN", "program": "our DFT code", "energy_above_hull_meV_per_atom": 31, "magnetic_order": "none"}, "notes_on_the_results": {"notes": ["Charges from +5 to −3 were calculated, in a supercell of 56 atoms whose images lie 10.2 Å apart. There, at one mean-value k-point, away from Γ, VASP relaxed 39 defect structures with PBEsol, and then, with r²SCAN, the best at each charge that the defect held. A relaxation stops, often at its first step in the second functional, once it is predicted to gain under 4 meV more in the first or 8 meV in the second, and that gain is counted. One that runs out of steps may have up to 50 meV left. The size correction (after Kumagai and Oba) uses a static permittivity of 13.1.", "VASP then ran HSE06 on seven of the defect's structures and on the perfect cell, with the atoms held. Those are the states that were stable in r²SCAN or might become so, and the hybrid hasn't tested any other charge. The valence-band top is the perfect cell's highest level, moved by r²SCAN's step from its k-point to the true top, and the gap of 1.0 eV is HSE06's by our DFT code.", "A carrier is widely spread in the hybrid. In so small a cell its exchange with itself and the size correction then make its level too deep, so that isn't settled.", "As the Fermi level rises through the gap, the defect's charge goes from +3 to +2, then +1, then 0. (+3/+2) isn't settled, and came out 0.44 eV above the valence-band top and 0.58 eV below the conduction-band bottom. (+2/+1) isn't settled, and came out 0.54 eV above the valence-band top and 0.48 eV below the conduction-band bottom. (+1/0) isn't settled: at a charge of 0, not every starting structure settled in the search for a distortion that traps its electron. Whatever that state's energy, the charges +1 and −1 cross 1.00 eV above the valence-band top and 0.02 eV below the conduction-band bottom, so the donor level is at least that deep. It isn't known whether the defect can turn negative.", "Counting from the valence-band top, the study from r²SCAN's energies, in the same gap, has (+3/+2) at 0.57 eV; (+2/+1) at 0.61 eV; (+1/−1) at 0.93 eV.", "At a charge of +1, it has 3 P at 2.15 to 2.25 Å. At a charge of +2, with one unpaired electron and 49% of the atoms' spin on three P and two Si, it has 3 P at 2.17 to 2.21 Å. At a charge of +3, it has 4 P at 2.23 to 2.26 Å.", "At a charge of +2 and +1 a carrier has a wide orbital, which in so small a cell gains up to 0.12 eV too much by exchange with itself, so it may be bound that much less.", "These further numbers aren't settled. By HSE06's own states, at +5, +4, +3, +2, +1, 0 and −1, (+1/0) lies 0.13 eV inside the conduction band. The energy of so spread an electron depends on the cell. At its one k-point, the perfect crystal's lowest empty level lies 0.37 eV above the conduction-band bottom, and the electron gains up to 0.12 eV by exchange with itself.", "The remaining notes are on the crystal's structure and ground state.", "At its size, the gap in r²SCAN is typically 20 to 40% too narrow, by our tests, and can be under half the real one."], "on_the_method": {"known_error": "This sort of defect wasn't checked systematically, but donors' levels deeper than 0.1 eV were 0.3 eV from measured ones on average, and anion vacancies' 0.5 eV."}}, "run_times": {"this_property": ["Our DFT code, r²SCAN single point (7 atoms, 5×5×5 k-mesh): 3 s on 4 vCPUs (Intel Xeon 6975P-C).", "Our DFT code, HSE06 single point with band energies (7 atoms, 108 k-points, bands at 2 k-points): 15 s on 16 vCPUs (AMD EPYC).", "Our DFT code, r²SCAN single point with band energies (7 atoms, 128 k-points, bands at 4 k-points): 4 s on 4 vCPUs (AMD EPYC).", "Our DFT code, r²SCAN DFPT Γ-point phonons, permittivity and Born charges with their ground state (7 atoms, 500 k-points, 14×14×14 k-mesh for the density and further k-points of its own for the field's response): 45 s on 16 vCPUs (AMD EPYC).", "pydefect, finite-size charge corrections, 50 runs: 2 to 3 s each on 4 vCPUs (AMD EPYC), summing to 1.8 min.", "Its runs, timed or not, include those on the perfect crystal, and the semilocal search for the defect's structures."]}}